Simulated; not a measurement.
{"series": "added H (4/9 for each (1×1) cell), on H-ended (111) faces of the class: group IV", "what_changes": "the material, and with it the slab's cell and thickness", "about": "These values are gathered from the members' own records, and the series may have further members that aren't given here. A pair of members is compared in the methods that have both. The methods disagree on it if two put it in opposite orders, each by more than any stated margin, and it's otherwise too close to tell if one is within that margin. Signs are counted likewise. A percentage is null where the mean size is within the margin. Agreement between methods doesn't show that they're right.", "quantities": [{"quantity": "the mean energy of 1/2 H₂(g) → H(surface), in eV", "methods_and_checks": ["r²SCAN+rVV10, on the lowest structures that a search on learned potentials and DFT's relaxations found. A mean or a change counts from the starting surface. RPBE, rev-vdW-DF2 and HSE06 are single points on the r²SCAN+rVV10 structures and lattice, and of those only rev-vdW-DF2 has dispersion. The cell keeps the untreated lattice, so a modified layer can be strained. Energies have no zero-point, thermal or spin–orbit terms, and none is a barrier. Against measurements, r²SCAN+rVV10 overbound atoms on metals by a mean 12% of their bonds (28% for halogens), where RPBE erred by 5%, and its shifts of levels were off by 38%. Both missed our marks. No binding energy was checked on a semiconductor."], "members": [{"member": "Ge(111), with one H on each top Ge atom, at 3.2 per nm²", "note": "Back bonds broken in the cell: 3. Added atoms that lie beneath a neighbour: 0. Atoms other than H, N, O, S and halogens that lie over 1.2 Å from the starting places that they best match: 1 Ge (up to 4.7 Å; 1 lifted by over 1.5 Å, and at most 2.5). New bonds among the surface's own atoms: 1 Ge–Ge.", "r²SCAN+rVV10": 0.26, "RPBE": 0.33, "rev-vdW-DF2": 0.3, "HSE06": 0.26}, {"member": "Si(111), with one H on each top Si atom, at 3.5 per nm²", "note": "Back bonds broken in the cell: 3. Added atoms that lie beneath a neighbour: 0. Atoms other than H, N, O, S and halogens that lie over 1.2 Å from the starting places that they best match: 1 Si (up to 4.5 Å; 1 lifted by over 1.5 Å, and at most 2.4). New bonds among the surface's own atoms: 1 Si–Si.", "r²SCAN+rVV10": 0.18, "RPBE": 0.25, "rev-vdW-DF2": 0.19, "HSE06": 0.17}], "agreement": {"margin": 0.03, "all methods": {"on_each_member's_sign": {"agree": 2, "disagree": 0}, "on_each_pair's_order": {"agree": 1, "disagree": 0}}, "RPBE against r²SCAN+rVV10": {"on_each_member's_sign": {"agree": 2, "disagree": 0}, "on_each_pair's_order": {"agree": 1, "disagree": 0}, "mean_difference": 0.07, "mean_absolute_difference_as_percent_of_the_mean_size": 31.8, "mean_absolute_difference_in_changes_between_members_as_percent_of_their_mean_size": 0.0}, "rev-vdW-DF2 against r²SCAN+rVV10": {"on_each_member's_sign": {"agree": 2, "disagree": 0}, "on_each_pair's_order": {"agree": 1, "disagree": 0}, "mean_difference": 0.025, "mean_absolute_difference_as_percent_of_the_mean_size": 11.4, "mean_absolute_difference_in_changes_between_members_as_percent_of_their_mean_size": 37.5}, "HSE06 against r²SCAN+rVV10": {"on_each_member's_sign": {"agree": 2, "disagree": 0}, "on_each_pair's_order": {"agree": 1, "disagree": 0}, "mean_difference": -0.005, "mean_absolute_difference_as_percent_of_the_mean_size": 2.3, "mean_absolute_difference_in_changes_between_members_as_percent_of_their_mean_size": 12.5}}}, {"quantity": "the rise of the vacuum level over the slab's inside, in eV", "methods_and_checks": ["r²SCAN+rVV10, on the lowest structures that a search on learned potentials and DFT's relaxations found. A mean or a change counts from the starting surface. RPBE, rev-vdW-DF2 and HSE06 are single points on the r²SCAN+rVV10 structures and lattice, and of those only rev-vdW-DF2 has dispersion. The cell keeps the untreated lattice, so a modified layer can be strained. Energies have no zero-point, thermal or spin–orbit terms, and none is a barrier. Against measurements, r²SCAN+rVV10 overbound atoms on metals by a mean 12% of their bonds (28% for halogens), where RPBE erred by 5%, and its shifts of levels were off by 38%. Both missed our marks. No binding energy was checked on a semiconductor. A rebuilt layer's shift of levels depends on the structure that its search ended in, which all the methods share. In 76 such layers a second search moved it by a mean 22% (0.24 eV) in r²SCAN+rVV10, and by up to 2 eV, with a change of sign. It moved 78 plain overlayers' shifts by a mean 4%, and seven of those by 0.05 to 0.5 eV."], "members": [{"member": "Ge(111), with one H on each top Ge atom, at 3.2 per nm²", "r²SCAN+rVV10": -0.02, "RPBE": -0.01, "rev-vdW-DF2": -0.03, "HSE06": -0.01}, {"member": "Si(111), with one H on each top Si atom, at 3.5 per nm²", "r²SCAN+rVV10": 0.0, "RPBE": 0.01, "rev-vdW-DF2": 0.0, "HSE06": 0.02}], "agreement": {"margin": 0.03, "all methods": {"on_each_member's_sign": {"agree": 0, "disagree": 0, "too_close_to_tell": 2}, "on_each_pair's_order": {"agree": 0, "disagree": 0, "too_close_to_tell": 1}}, "RPBE against r²SCAN+rVV10": {"on_each_member's_sign": {"agree": 0, "disagree": 0, "too_close_to_tell": 2}, "on_each_pair's_order": {"agree": 0, "disagree": 0, "too_close_to_tell": 1}, "mean_difference": 0.01, "mean_absolute_difference_as_percent_of_the_mean_size": null, "mean_absolute_difference_in_changes_between_members_as_percent_of_their_mean_size": null}, "rev-vdW-DF2 against r²SCAN+rVV10": {"on_each_member's_sign": {"agree": 0, "disagree": 0, "too_close_to_tell": 2}, "on_each_pair's_order": {"agree": 0, "disagree": 0, "too_close_to_tell": 1}, "mean_difference": -0.005, "mean_absolute_difference_as_percent_of_the_mean_size": null, "mean_absolute_difference_in_changes_between_members_as_percent_of_their_mean_size": null}, "HSE06 against r²SCAN+rVV10": {"on_each_member's_sign": {"agree": 0, "disagree": 0, "too_close_to_tell": 2}, "on_each_pair's_order": {"agree": 0, "disagree": 0, "too_close_to_tell": 1}, "mean_difference": 0.015, "mean_absolute_difference_as_percent_of_the_mean_size": null, "mean_absolute_difference_in_changes_between_members_as_percent_of_their_mean_size": null}}}]}